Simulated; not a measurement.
{"formula": "BaYb2CuO5", "space_group": "Pnma", "property": "a calculation that gave no result", "of": "the elastic constants, and the bulk, shear and Young's moduli, in HSE06", "method": {"name": "small strains in HSE06, starting from the crystal as relaxed in HSE06", "program": "dft", "in_general": "The crystal is relaxed in HSE06, with D3 dispersion if its ground state is in HSE06+D3 or has layers, chains or molecules, and strained slightly along each independent direction, in its magnetic order. Each cell's atoms are relaxed on a coarse k-mesh, and r²SCAN's change of stress on a fine one corrects for that, except in magnetic, correlated or nearly gapless insulators. The moduli are Hill's means at 0 K. The DFT code relaxes the crystal and each strained cell's atoms, and gives the stresses. Our own scripts combine them and fit the constants."}, "notes": ["Its times may leave out other runs that it had begun."], "structure": {"cell": {"a": 12.036, "b": 5.601, "c": 7.087}, "sites": [["Ba", "4c", 0.0962, 0.25, 0.0693], ["Yb", "4c", 0.2126, 0.25, 0.6157], ["Yb", "4c", 0.4265, 0.25, 0.8964], ["Cu", "4c", 0.3401, 0.25, 0.2846], ["O", "4c", 0.3999, 0.25, 0.5839], ["O", "8d", 0.0685, 0.5053, 0.6612], ["O", "8d", 0.2282, 0.0031, 0.3576]], "relaxed_in": "HSE06", "starting_structure": "a measured one from the Crystallography Open Database"}, "notes_on_the_results": {"notes": ["The electrons did not reach self-consistency."]}, "run_times": {"this_calculation": ["HSE06 relaxation in a fixed cell for the elastic constants, with its SCF unconverged, 2 runs (36 atoms, 16 k-points, spin-polarised): 2.5 to 3.7 min each on 32 vCPUs (AMD EPYC)."]}}